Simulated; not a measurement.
{"formula": "Cs2NbF6", "space_group": "P-3m1", "property": "electric field gradients and quadrupole couplings", "method": {"name": "r²SCAN", "program": "dft", "known_error": "In our tests on 74 crystals, none a known magnet or with a U, 83 quadrupole couplings lay typically 10% from the measured ones, but small ones can be far off, and in four salts with nearly degenerate d orbitals Fe's Mössbauer splittings were mostly 1.6 to 3 times too large."}, "notes": ["The gradients are for atoms at rest. Vzz is the tensor's principal value of largest size. A coupling is the size of eQVzz/h, for the isotope's tabulated quadrupole moment Q (Stone, IAEA, INDC(NDS)-0833, 2021).", "The gradients are those of the magnetic state, whose order, uneven filling of the orbitals or slight distortion can give a site a gradient or an asymmetry that the structure's symmetry forbids. Where it makes a site's atoms differ, the largest is given. An NQR line leaves out the hyperfine field of that order, which would split it.", "The remaining notes are on the crystal's structure and ground state.", "r²SCAN can choose the wrong magnetic order, or give one to a crystal that really has none."], "caution": "The crystal's structure or ground state is in some doubt; see the notes after the results.", "values": {"sites": {"Cs": {"Vzz_1e21_V_per_m2": -2.31, "asymmetry": 0.0, "isotope": "133Cs", "quadrupole_coupling_size_MHz": 0.191, "highest_NQR_line_MHz": 0.041}, "Nb": {"Vzz_1e21_V_per_m2": -10.2, "asymmetry": 0.0, "Vzz_axis": "along c", "isotope": "93Nb", "quadrupole_coupling_size_MHz": 78.9, "highest_NQR_line_MHz": 13.2}, "F": {"Vzz_1e21_V_per_m2": 4.57, "asymmetry": 0.73}}}, "structure": {"cell": {"a": 6.422, "c": 4.855}, "sites": [["Cs", "2d", "1/3", "2/3", 0.3003], ["Nb", "1a", 0, 0, 0], ["F", "6i", 0.1532, 0.8468, 0.7888]], "relaxed_in": "r²SCAN", "starting_structure": "a calculated one from the Materials Project"}, "ground_state": {"method": "r²SCAN", "program": "dft", "energy_above_hull_meV_per_atom": 0, "magnetic_order": "antiferromagnetic", "kind_of_order_is_decided_in_this_method": false}, "notes_on_the_results": {"notes": ["By Löwdin's projections, Nb's d orbitals hold 2.92 electrons, and dxy + dx²−y² − (dxz + dyz)/2 − dz² is −0.64, with z along the axis of Vzz. These counts move charge from anions to cations, so they compare only between sites with like neighbours, and to about 0.03 electron. A positive imbalance makes Vzz more positive, but uneven p orbitals, which aren't counted, often outweigh it.", "The remaining notes are on the crystal's structure and ground state.", "Learned potentials relaxed some other structures of this formula and put them higher, and DFT didn't calculate them, so one may still be lower.", "The magnetic order is undecided, since the lowest states are too close to rank with confidence.", "The gap depends on the order: in r²SCAN and on the same k-points, another state, with a net moment of 1.0 μB per formula unit, has a gap that is 0.08 eV narrower.", "Without a U, the gap in r²SCAN of a compound with moments on an open d shell can be several times too narrow."]}, "run_times": {"this_property": ["r²SCAN single point with electric field gradients (18 atoms, 144 k-points, spin-polarised): 11 s on 16 vCPUs (AMD EPYC).", "r²SCAN single point (18 atoms, 144 k-points, spin-polarised): 13 s on 16 vCPUs (AMD EPYC).", "Together these used 6.4 vCPU-minutes."]}}